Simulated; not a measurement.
{"formula": "AgZn3F8", "space_group": "Cm", "property": "band gap", "method": {"name": "HSE06, without phonons or spin–orbit coupling", "program": "dft", "known_error": "We have no test on such magnets, and in our tests on 44 magnetic insulators of 3d metals HSE06 missed the measured gap by 0.7 eV on average."}, "notes": ["The least direct gap is taken within one spin.", "HSE06's band edges were sought on its k-mesh, at points where the ground state's bands lie at or near their edges, and where its own levels pointed to a narrower gap. So a place that symmetry doesn't fix is usually taken from those bands, and is only rough.", "Coordinates of k are in the reciprocal axes of the conventional cell.", "The remaining notes are on the crystal's structure and ground state.", "r²SCAN can choose the wrong magnetic order, or give one to a crystal that really has none."], "caution": "The crystal's structure or ground state is in some doubt; see the notes after the results.", "values": {"band_gap_eV": 2.35, "gap_type": "between opposite spins", "valence_top_at": "near k = (0, 0.46, 0.5)", "conduction_bottom_at": "zone-boundary point k = (1, 0, 0)", "least_direct_gap_eV": 2.55, "least_direct_gap_at": "near k = (0, 0.45, 0.5)", "sizes_of_the_largest_moments_within_atomic_spheres_μB": {"Ag": 0.59, "F": 0.15}}, "structure": {"cell": {"a": 12.468, "b": 3.994, "c": 6.457, "beta": 96.57}, "sites": [["Ag", "2a", 0, 0, 0], ["Zn", "2a", 0.1408, 0, 0.4745], ["Zn", "2a", 0.308, 0, 0.8685], ["Zn", "2a", 0.4462, 0, 0.4643], ["F", "2a", 0.1461, 0, 0.1707], ["F", "2a", 0.1538, 0, 0.783], ["F", "2a", 0.299, 0, 0.5367], ["F", "2a", 0.4052, 0, 0.1474], ["F", "2a", 0.4733, 0, 0.7868], ["F", "2a", 0.6087, 0, 0.4561], ["F", "2a", 0.8359, 0, 0.8728], ["F", "2a", 0.9716, 0, 0.4378]], "relaxed_in": "r²SCAN", "starting_structure": "a calculated one from the Alexandria database"}, "ground_state": {"method": "r²SCAN", "program": "dft", "energy_above_hull_meV_per_atom": 94, "band_gap_eV": 0.68, "magnetic_order": "ferromagnetic", "kind_of_order_is_decided_in_this_method": false}, "notes_on_the_results": {"notes": ["The valence top is in the majority spin, and the conduction bottom in the other.", "The remaining notes are on the crystal's structure and ground state.", "The magnetic order is undecided, since the lowest states are too close to rank with confidence.", "The gap depends on the order: in r²SCAN and on the same k-points, another state, with opposed spins and no net moment, has a gap that is 0.05 eV wider."]}, "run_times": {"this_property": ["HSE06 single point with band energies (12 atoms, 48 k-points, bands at 5 k-points, spin-polarised): 40 s on 16 vCPUs (AMD EPYC)."]}}